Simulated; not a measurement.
{"fragment": "NH2", "formula": "H2N", "face": "Mo₅Si₃(110)", "about": "Part of a network of reactions for the thermal atomic layer deposition of Mo5Si3 on itself. The slab was cut from the crystal at rev-vdW-DF2's lattice (a = 9.661, c = 4.905 Å), and is 6.8 Å thick, with its lowest 39% of atoms held and Si outermost. In rev-vdW-DF2 it had the lowest surface energy of 18 endings of 3 low-index faces that aren't polar, each in its smallest cell, at chemical potentials midway between those of the film's equilibria with its two neighbouring solids. In rev-vdW-DF2's tests of this slab with Cl, CO and an adatom, a finer k-mesh than the energies' moved an energy of adsorption by up to 0.01 eV (0.7%), a wider cell (where the site was the same) by 0.010 eV (0.5%), and more held layers by 0.11 eV (5.8%), where the percentages are of those energies' mean size.", "method": "Plane-wave PAW DFT. rev-vdW-DF2 made the structures and vibrations, from starts that learned potentials proposed, and r²SCAN+rVV10, optB88-vdW and RPBE are single points on those structures. optB88-vdW is close kin to rev-vdW-DF2, so their agreement shows little, and RPBE has no dispersion, so it binds large fragments too weakly. A star marks what is adsorbed. Each fragment is alone in its cell on a clean face, where a film that grows is crowded and rough. Energies are electronic, with no zero-point energy unless they say so. The slab is Mo30Si24, with its lowest 21 atoms held, in a cell of 1.01 nm² by 22.5 Å, with a dipole correction. Its k-mesh is 2×2 shifted for structures and 3×3 for energies, which are extrapolated from a Gaussian smearing of 0.2 eV. Each energy had a search for lower electronic states. rev-vdW-DF2's also tested for a magnet, and the other methods have spin only where it found one. Free molecules and solids were relaxed in rev-vdW-DF2 too, in cells and meshes of their own, and each method has one cutoff for them and the slab. Atoms count as bonded within 1.22 times the sum of their covalent radii plus 0.1 Å, and hollows of different stacking aren't told apart. Wavenumbers are with the slab held still, so by the reduced mass the stretch of a bond to one of its atoms is too low, by up to about half where that atom is much the lighter.", "search": "The learned potential PET-MAD relaxed 32 starts, which were made by docking it at random sites. It then tried 16 changes to the lowest. Another learned potential relaxed 96 more starts. DFT relaxed 2 of the proposed structures.", "known_errors": ["Against 9 binding energies of H, O and small molecules on Ru, Rh and Ir, derived from measurements, the mean absolute error was 0.33 eV (29% of the mean size) in rev-vdW-DF2, 0.49 (43%) in r²SCAN+rVV10, 0.33 (29%) in optB88-vdW and 0.29 (25%) in RPBE. In rev-vdW-DF2, all of them were too strong. RPBE's error is mostly that of NH₃ and two alkanes, which it binds too weakly or not at all. In rev-vdW-DF2, 7 differences between them of over 0.2 eV (0.61 on average) were 25% off, and 100% had the right sign. So rev-vdW-DF2 missed our pass mark (0.2 eV and 25%, with differences under 50% off and 85% right in sign). Trends between faces are barely tested. No measured case had a halogen, a precursor or a large ligand, or was on Mo or a compound.", "A random 75 early fragments were searched again, about three times as hard and from another seed. In rev-vdW-DF2 that found a state over 0.1 eV lower (3% of a mean formation energy) in 6 of them, by at most 0.8 eV. The larger ones among them had had about 50 to 65 starts on PET-MAD, where later ones have 112."], "formation_energy_eV": {"reaction": "NH3(g) → NH2* + 0.5 H2(g)", "rev-vdW-DF2": -1.24, "r²SCAN+rVV10": -1.29, "optB88-vdW": -1.27, "RPBE": -0.76, "range": "0.53 eV, 46% of their mean size (0.05 eV without RPBE)", "signs": "agree"}, "in_rev-vdW-DF2": {"bonded": "N to 2 Mo", "bonds_to_the_slab_Å": {"N1–Mo(s)": [2.15, 2.15]}, "own_bonds_Å": {"N1–H2": 1.02, "N1–H3": 1.02}, "bader_charge_e": -0.44, "bader_charges_e": {"N1": -1.16, "H2": 0.36, "H3": 0.36}, "work_function_eV": {"clean": 4.92, "with_it": 4.53}, "d_band_centre_of_the_bonded_atoms_when_clean_eV": -0.32, "largest_move_of_a_slab_atom_Å": 0.16, "wavenumbers_cm-1": "196 348 511 706 723 751 1524 3359 3435", "poses_and_their_eV_above_it_on_the_structures_mesh": [["N to 2 Mo", 0.0], ["N to 1 Mo and 1 Si", 0.73]], "structure_Å": "N1 0.00 0.00 0.84; H2 0.61 -0.56 1.44; H3 -0.61 0.56 1.44; Mo(s) 0.90 0.97 -0.86; Mo(s) -0.90 -0.97 -0.86"}, "run_times": ["a search for a fragment's poses with the learned potential PET-MAD (57 atoms): 70 s on 16 vCPUs (AMD EPYC).", "relaxations with a learned potential, and not DFT (57 atoms): 6 s on one shared H100.", "rev-vdW-DF2 relaxation of a slab, 3 runs (54 to 57 atoms): 20 to 69 s each on 16 vCPUs (AMD EPYC, Intel Xeon).", "rev-vdW-DF2 single point on a slab, with a search for lower electronic states, 3 runs (54 to 57 atoms): 14 to 308 s each on 16 vCPUs (AMD EPYC, Intel Xeon).", "r²SCAN+rVV10 single point on a slab, with a search for lower electronic states, 2 runs (54 to 57 atoms): 105 to 180 s each on 16 vCPUs (Intel Xeon).", "optB88-vdW single point on a slab, with a search for lower electronic states, 2 runs (54 to 57 atoms): 19 to 38 s each on 16 vCPUs (AMD EPYC).", "RPBE single point on a slab, with a search for lower electronic states, 2 runs (54 to 57 atoms): 16 to 18 s each on 16 vCPUs (AMD EPYC).", "rev-vdW-DF2 force constants of an adsorbate by finite differences in the DFT code (57 atoms): 220 s on 16 vCPUs (Intel Xeon)."]}